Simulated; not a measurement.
{"material": "amorphous Mg₁O₀.₈₆N₀.₁ on monolayer WS₂", "family": "amorphous insulators on monolayer channels", "design": {"channel": "WS2", "host": "Mg", "guest": null, "share": 0.2, "nitrogen": 0.1}, "what": "one periodic stack of amorphous Mg₁O₀.₈₆N₀.₁ and monolayer WS₂, with two interfaces", "formula": "Mg76W12H8N8O68S24", "method": "A stack is periodic, with one perfect trigonal prismatic sheet of 12 formula units between the two faces of a film of the insulator. The film was melted and quenched alone by the learned potential PET-MAD, with every mass set to 25 u, and four hydrogens on each face, which extra anions balance (two H₂O in an oxide). Restraints kept it within 21 Å, the anions apart, and each hydrogen on an anion near its face. That potential, with D3's dispersion, laid the sheet on the film and set the stack's height. Then r²SCAN+rVV10 relaxed its atoms for up to about eight steps at Γ, and r²SCAN at one other k-point lined up the sheet and the film's middle by the potentials at their atoms. The insulator's edges are medians over 6 cells of the glass alone, which PET-MAD quenched and r²SCAN relaxed. They are from PBE0 with 1/ε∞ of exact exchange, in one snapshot of PET-MAD's zero-point and 300 K vibrations. The sheet is cut from the 2H crystal, as r²SCAN+rVV10 relaxes that. Its edges are the free sheet's in HSE06, each moved as spin–orbit coupling moves r²SCAN's. The code is our DFT code, but for the crystal, the spin–orbit shifts and the glass's ε∞, which are VASP's.", "check_against_measurements": {"summary": "This method failed its check, against 20 barriers for holes by photoemission on MoS₂ and WS₂ of one or more layers. A change of insulator was 1.31 eV off (root mean square), where 0.5 was allowed and predicting no change gives 1.28. The values were 1.0 eV off, and the worst, one each of TiO₂ and ZnO, 2.5 eV. Three changes of channel on silica were 0.95 eV off, against 0.57. Six conduction edges by internal photoemission were from 0.4 eV too low to 1.4 eV too high. These figures are from before hydrogen was tethered to the anions in the melt. The channel's gap, which the barrier for electrons subtracts, is unchecked, as are the density, the permittivity and the bonds.", "properties": {}}, "caveats": ["The barriers rest on the dipoles of the film's faces, which the potential and the assumed amount of hydrogen set, and the standard errors leave that out. The potential feels no long-range field, and nothing keeps a film unpolarised. So a stack's barriers are for the film's middle, between faces whose own can differ by 2 eV. An insulator that is grown on a sheet may meet it quite differently, and its screening of the sheet's gap isn't included.", "A stack has a gap if r²SCAN gives it over 0.3 eV at its one k-point. The others are averaged in, and the mean is unsound if they are the majority.", "By our own rule, a cell is partly crystallised if its cations' strongest Bragg peak is over half a perfect crystal's. Glassy ones have 0.15 to 0.4 of it, and some lie between.", "The hybrid's gaps of these glasses can miss those of real films by about 2 eV either way. Silica's is 9.9 eV against a measured 8.9 (Afanas'ev and Stesmans, 2000).", "The quick quench leaves defects in some films, such as molecules of water, or silicon with under four anions."], "this_stack": {"electron_barrier_ev": 2.051, "hole_barrier_ev": 0.044, "r2scan_gap_at_one_k_point_ev": 0.16}, "mean_of_all_stacks": {"electron_barrier_ev": 2.098, "hole_barrier_ev": -0.003, "percent_with_a_gap": 56.25}, "partly_crystallised": false, "strongest_bragg_peak_of_the_cations": 0.482, "closest_pair_across_without_hydrogen": {"atoms": "S–Mg", "angstrom": 2.68}, "hydrogens_on_no_anion": 0, "oxygens_with_two_or_more_hydrogens": 0, "quench_ps": 15.3, "structure_from_learned_potential": {"lattice_angstrom": [[10.97, 0.0, 0.0], [-5.485, 9.5, 0.0], [0.0, 0.0, 25.792]], "sites_fractional": [["W", 0.175, 0.6705, 0.0614], ["S", 0.8458, 0.34, 0.0029], ["S", 0.8397, 0.3379, 0.122], ["W", 0.3399, 0.002, 0.0594], ["S", 0.0096, 0.6715, 0.0004], ["S", 0.0085, 0.6719, 0.1217], ["W", 0.1744, 0.1704, 0.0608], ["S", 0.8428, 0.8391, 0.9997], ["S", 0.8415, 0.8364, 0.1208], ["W", 0.3416, 0.5049, 0.0609], ["S", 0.0074, 0.1712, 0.0009], ["S", 0.0083, 0.1698, 0.1223], ["W", 0.5081, 0.8368, 0.0603], ["S", 0.174, 0.5036, 0.0009], ["S", 0.1767, 0.5056, 0.1228], ["W", 0.5084, 0.3373, 0.0589], ["S", 0.174, 0.0045, 0.9995], ["S", 0.1766, 0.0047, 0.1213], ["W", 0.6752, 0.6715, 0.0594], ["S", 0.3399, 0.3378, 0.9999], ["S", 0.3444, 0.3382, 0.1204], ["W", 0.8413, 0.004, 0.0613], ["S", 0.5076, 0.6704, 0.9993], ["S", 0.5098, 0.6714, 0.1209], ["W", 0.6757, 0.1699, 0.0608], ["S", 0.3406, 0.8352, 0.9996], ["S", 0.3431, 0.8396, 0.1212], ["W", 0.8429, 0.5062, 0.0609], ["S", 0.5098, 0.1685, 0.9995], ["S", 0.5062, 0.1685, 0.1184], ["W", 0.0089, 0.8379, 0.0607], ["S", 0.6764, 0.5045, 0.9989], ["S", 0.6736, 0.5039, 0.1189], ["W", 0.01, 0.3377, 0.0625], ["S", 0.6759, 0.004, 0.0], ["S", 0.6724, 0.0031, 0.1217], ["Mg", 0.2163, 0.0323, 0.2584], ["O", 0.006, 0.5654, 0.7265], ["Mg", 0.9039, 0.4306, 0.5507], ["Mg", 0.7347, 0.443, 0.3661], ["Mg", 0.1264, 0.4962, 0.7059], ["Mg", 0.6061, 0.9457, 0.4746], ["Mg", 0.7687, 0.6313, 0.7552], ["N", 0.8594, 0.3588, 0.3341], ["O", 0.9437, 0.7908, 0.7814], ["Mg", 0.0452, 0.0476, 0.5668], ["O", 0.6084, 0.4141, 0.3035], ["Mg", 0.5351, 0.5226, 0.3413], ["O", 0.1461, 0.7574, 0.5152], ["O", 0.6403, 0.6262, 0.5252], ["Mg", 0.7974, 0.8324, 0.509], ["Mg", 0.3853, 0.0645, 0.7971], ["Mg", 0.8735, 0.4167, 0.7764], ["O", 0.9614, 0.0281, 0.4962], ["Mg", 0.0603, 0.9347, 0.454], ["O", 0.479, 0.0123, 0.5007], ["O", 0.0388, 0.2167, 0.2976], ["O", 0.4802, 0.8264, 0.2657], ["Mg", 0.3585, 0.9989, 0.4047], ["O", 0.4277, 0.775, 0.7229], ["N", 0.7414, 0.2261, 0.5686], ["N", 0.7804, 0.152, 0.4572], ["Mg", 0.7226, 0.1817, 0.3837], ["O", 0.0713, 0.2686, 0.4142], ["Mg", 0.3603, 0.9093, 0.302], ["O", 0.0166, 0.0164, 0.8666], ["N", 0.7046, 0.4367, 0.7832], ["Mg", 0.2877, 0.9718, 0.5129], ["Mg", 0.9339, 0.3231, 0.8633], ["O", 0.2986, 0.2454, 0.2434], ["O", 0.8954, 0.5773, 0.5908], ["O", 0.2071, 0.0935, 0.6771], ["O", 0.2852, 0.3264, 0.5737], ["Mg", 0.4541, 0.2272, 0.3287], ["Mg", 0.1971, 0.493, 0.8294], ["O", 0.6906, 0.9962, 0.6731], ["Mg", 0.5356, 0.1376, 0.8932], ["O", 0.1592, 0.8178, 0.4109], ["Mg", 0.8009, 0.1913, 0.6437], ["Mg", 0.8387, 0.7041, 0.2787], ["O", 0.3759, 0.4223, 0.4612], ["Mg", 0.5017, 0.9711, 0.6909], ["O", 0.5335, 0.1037, 0.7442], ["O", 0.8755, 0.4702, 0.4755], ["Mg", 0.8898, 0.9275, 0.8065], ["Mg", 0.5347, 0.0372, 0.5768], ["O", 0.2037, 0.5321, 0.638], ["O", 0.2599, 0.1391, 0.792], ["O", 0.6593, 0.8155, 0.4356], ["O", 0.5893, 0.6457, 0.7504], ["N", 0.9578, 0.1433, 0.6134], ["O", 0.6729, 0.9154, 0.5459], ["O", 0.458, 0.1567, 0.6095], ["Mg", 0.5403, 0.7123, 0.563], ["O", 0.9913, 0.9701, 0.387], ["O", 0.0039, 0.8992, 0.2784], ["Mg", 0.2579, 0.4277, 0.4057], ["Mg", 0.7352, 0.5357, 0.4803], ["O", 0.4224, 0.5336, 0.2713], ["Mg", 0.2149, 0.1894, 0.8598], ["Mg", 0.5972, 0.4245, 0.8452], ["O", 0.2271, 0.4992, 0.34], ["O", 0.5776, 0.345, 0.4988], ["O", 0.3512, 0.3309, 0.3607], ["O", 0.894, 0.6566, 0.3482], ["Mg", 0.7587, 0.9194, 0.6167], ["Mg", 0.9787, 0.3649, 0.4573], ["Mg", 0.8426, 0.1853, 0.2874], ["Mg", 0.0322, 0.2318, 0.7838], ["O", 0.4933, 0.9998, 0.8403], ["Mg", 0.2851, 0.2657, 0.7373], ["Mg", 0.5171, 0.4392, 0.2365], ["O", 0.6372, 0.5349, 0.4101], ["O", 0.0746, 0.4105, 0.5322], ["Mg", 0.5371, 0.0002, 0.2197], ["N", 0.4322, 0.2507, 0.8818], ["Mg", 0.0195, 0.771, 0.5646], ["O", 0.8923, 0.7435, 0.4659], ["Mg", 0.6376, 0.8334, 0.7218], ["Mg", 0.6148, 0.8658, 0.3625], ["O", 0.687, 0.6528, 0.2246], ["O", 0.575, 0.4504, 0.6093], ["Mg", 0.5287, 0.6205, 0.4629], ["Mg", 0.2139, 0.6301, 0.5113], ["Mg", 0.3116, 0.6382, 0.2843], ["Mg", 0.9883, 0.5653, 0.3097], ["O", 0.7791, 0.6404, 0.6784], ["Mg", 0.6685, 0.0772, 0.7956], ["Mg", 0.3738, 0.7109, 0.6486], ["O", 0.5754, 0.3186, 0.2059], ["Mg", 0.9053, 0.0781, 0.4269], ["O", 0.1081, 0.3032, 0.8568], ["O", 0.1684, 0.9699, 0.5698], ["O", 0.7066, 0.1638, 0.2401], ["O", 0.7446, 0.2413, 0.8957], ["N", 0.2047, 0.4012, 0.7497], ["Mg", 0.1209, 0.9641, 0.7555], ["O", 0.9944, 0.0579, 0.7491], ["O", 0.3907, 0.8906, 0.6267], ["Mg", 0.6554, 0.2211, 0.4932], ["Mg", 0.4851, 0.414, 0.5426], ["Mg", 0.0322, 0.3437, 0.351], ["Mg", 0.8831, 0.5415, 0.6689], ["Mg", 0.2515, 0.4142, 0.5138], ["Mg", 0.5811, 0.7199, 0.8252], ["Mg", 0.7938, 0.7392, 0.3946], ["O", 0.8853, 0.5552, 0.2448], ["O", 0.2698, 0.0891, 0.4509], ["Mg", 0.7252, 0.3481, 0.2554], ["O", 0.565, 0.7127, 0.637], ["Mg", 0.6027, 0.3028, 0.7251], ["O", 0.2342, 0.8675, 0.7776], ["Mg", 0.8429, 0.1281, 0.5354], ["O", 0.8747, 0.8387, 0.5824], ["Mg", 0.025, 0.6624, 0.4537], ["O", 0.1873, 0.7138, 0.3091], ["Mg", 0.3784, 0.2743, 0.633], ["Mg", 0.5819, 0.7269, 0.26], ["Mg", 0.4601, 0.306, 0.4372], ["O", 0.44, 0.8756, 0.3768], ["O", 0.0314, 0.5198, 0.8315], ["Mg", 0.2824, 0.9965, 0.6309], ["Mg", 0.2493, 0.3488, 0.2956], ["O", 0.3817, 0.6559, 0.8225], ["O", 0.3866, 0.6311, 0.5168], ["Mg", 0.0555, 0.6926, 0.7905], ["O", 0.7568, 0.334, 0.6729], ["Mg", 0.3896, 0.5839, 0.7523], ["Mg", 0.0854, 0.8514, 0.3449], ["O", 0.1596, 0.5553, 0.438], ["Mg", 0.6473, 0.3182, 0.6087], ["Mg", 0.7494, 0.637, 0.6016], ["O", 0.699, 0.9077, 0.7956], ["O", 0.6759, 0.7367, 0.3276], ["O", 0.4583, 0.3548, 0.7011], ["Mg", 0.5733, 0.5487, 0.6779], ["O", 0.3748, 0.0113, 0.2365], ["Mg", 0.9412, 0.0133, 0.318], ["O", 0.5655, 0.228, 0.3919], ["O", 0.8586, 0.2363, 0.7941], ["O", 0.6418, 0.6172, 0.8684], ["N", 0.2799, 0.038, 0.3354], ["Mg", 0.2437, 0.7021, 0.3844], ["Mg", 0.3807, 0.8235, 0.7972], ["Mg", 0.1268, 0.3526, 0.6027], ["Mg", 0.1984, 0.1367, 0.384], ["O", 0.7821, 0.0477, 0.3467], ["Mg", 0.029, 0.093, 0.6774], ["H", 0.2739, 0.2527, 0.208], ["H", 0.9273, 0.5839, 0.2109], ["H", 0.7249, 0.6774, 0.19], ["H", 0.5029, 0.2208, 0.2108], ["H", 0.7657, 0.2755, 0.931], ["H", 0.4405, 0.2883, 0.9187], ["H", 0.6647, 0.6412, 0.9042], ["H", 0.9744, 0.0275, 0.8975]]}, "structure_after_r2scan": {"lattice_angstrom": [[10.97, 0.0, 0.0], [-5.485, 9.5, 0.0], [0.0, 0.0, 25.792]], "sites_fractional": [["W", 0.2101, 0.6683, 0.0571], ["S", 0.8819, 0.3357, 0.9973], ["S", 0.8759, 0.3349, 0.1184], ["W", 0.3748, 0.0001, 0.056], ["S", 0.044, 0.6684, 0.9958], ["S", 0.0429, 0.6689, 0.1176], ["W", 0.2096, 0.1675, 0.057], ["S", 0.8771, 0.8358, 0.9952], ["S", 0.8761, 0.8339, 0.1171], ["W", 0.3762, 0.5031, 0.0567], ["S", 0.0438, 0.1693, 0.9966], ["S", 0.0432, 0.1668, 0.1184], ["W", 0.5434, 0.836, 0.0556], ["S", 0.209, 0.5015, 0.9962], ["S", 0.2115, 0.5033, 0.1187], ["W", 0.5431, 0.3346, 0.0559], ["S", 0.2091, 0.0022, 0.9951], ["S", 0.2101, 0.0009, 0.1177], ["W", 0.7098, 0.6684, 0.0555], ["S", 0.3743, 0.3359, 0.9968], ["S", 0.3782, 0.3365, 0.1169], ["W", 0.8766, 0.0012, 0.0568], ["S", 0.5422, 0.6685, 0.995], ["S", 0.5435, 0.6704, 0.1164], ["W", 0.7114, 0.168, 0.0564], ["S", 0.375, 0.8334, 0.9952], ["S", 0.3782, 0.8367, 0.1174], ["W", 0.8774, 0.5017, 0.0566], ["S", 0.5431, 0.1661, 0.996], ["S", 0.5427, 0.1662, 0.1158], ["W", 0.0435, 0.8355, 0.0564], ["S", 0.7107, 0.501, 0.995], ["S", 0.7092, 0.5011, 0.1161], ["W", 0.0451, 0.3358, 0.0583], ["S", 0.7116, 0.0024, 0.9951], ["S", 0.7092, 0.0011, 0.1175], ["Mg", 0.199, 0.0325, 0.2578], ["O", 0.0047, 0.567, 0.7315], ["Mg", 0.9008, 0.4299, 0.5534], ["Mg", 0.7174, 0.4376, 0.3641], ["Mg", 0.1205, 0.492, 0.7102], ["Mg", 0.6005, 0.9444, 0.4779], ["Mg", 0.7669, 0.6345, 0.7585], ["N", 0.8421, 0.3544, 0.3329], ["O", 0.9417, 0.7949, 0.7855], ["Mg", 0.0369, 0.0403, 0.5672], ["O", 0.5889, 0.4082, 0.3014], ["Mg", 0.5186, 0.5184, 0.3415], ["O", 0.1388, 0.7579, 0.5142], ["O", 0.6314, 0.6218, 0.5256], ["Mg", 0.7911, 0.8259, 0.5103], ["Mg", 0.3845, 0.0685, 0.7991], ["Mg", 0.8707, 0.4197, 0.7818], ["O", 0.9544, 0.0209, 0.4963], ["Mg", 0.049, 0.9253, 0.4521], ["O", 0.4739, 0.0108, 0.5047], ["O", 0.0219, 0.2147, 0.2956], ["O", 0.4618, 0.8224, 0.261], ["Mg", 0.3394, 0.9907, 0.4015], ["O", 0.4253, 0.7766, 0.7262], ["N", 0.7371, 0.2247, 0.5712], ["N", 0.7722, 0.1495, 0.458], ["Mg", 0.7097, 0.1789, 0.3847], ["O", 0.059, 0.2618, 0.4121], ["Mg", 0.3382, 0.9032, 0.2994], ["O", 0.0088, 0.0239, 0.8694], ["N", 0.7013, 0.4384, 0.7861], ["Mg", 0.282, 0.9729, 0.5132], ["Mg", 0.9343, 0.334, 0.8698], ["O", 0.28, 0.2448, 0.2409], ["O", 0.8994, 0.5783, 0.5952], ["O", 0.2027, 0.0906, 0.6819], ["O", 0.2884, 0.333, 0.5767], ["Mg", 0.4367, 0.2245, 0.3299], ["Mg", 0.1959, 0.497, 0.8334], ["O", 0.6887, 0.9962, 0.6756], ["Mg", 0.5438, 0.1585, 0.8923], ["O", 0.1401, 0.8101, 0.4087], ["Mg", 0.8001, 0.1906, 0.6455], ["Mg", 0.8219, 0.7023, 0.2773], ["O", 0.3639, 0.4197, 0.4602], ["Mg", 0.4995, 0.9725, 0.6928], ["O", 0.5315, 0.1043, 0.7465], ["O", 0.8669, 0.4664, 0.4788], ["Mg", 0.8875, 0.9331, 0.8079], ["Mg", 0.5281, 0.0375, 0.58], ["O", 0.197, 0.5273, 0.6423], ["O", 0.2586, 0.1429, 0.7957], ["O", 0.646, 0.8118, 0.4357], ["O", 0.5864, 0.6467, 0.7544], ["N", 0.9548, 0.1394, 0.6143], ["O", 0.6706, 0.9115, 0.5473], ["O", 0.4568, 0.1569, 0.6159], ["Mg", 0.5342, 0.7098, 0.5645], ["O", 0.9756, 0.9642, 0.3859], ["O", 0.986, 0.8981, 0.2763], ["Mg", 0.2432, 0.4272, 0.4062], ["Mg", 0.7245, 0.5306, 0.4793], ["O", 0.4048, 0.5314, 0.2698], ["Mg", 0.2132, 0.1938, 0.8629], ["Mg", 0.5822, 0.4308, 0.8432], ["O", 0.2102, 0.4977, 0.3397], ["O", 0.5674, 0.3404, 0.499], ["O", 0.3358, 0.3291, 0.3592], ["O", 0.8759, 0.653, 0.3452], ["Mg", 0.7542, 0.9166, 0.6184], ["Mg", 0.969, 0.3601, 0.4588], ["Mg", 0.8234, 0.1832, 0.2861], ["Mg", 0.0289, 0.2343, 0.7894], ["O", 0.4983, 0.0105, 0.8438], ["Mg", 0.2797, 0.2683, 0.7405], ["Mg", 0.4956, 0.4332, 0.2363], ["O", 0.6243, 0.5299, 0.4093], ["O", 0.0711, 0.4091, 0.5334], ["Mg", 0.5202, 0.9989, 0.2202], ["N", 0.4293, 0.2592, 0.884], ["Mg", 0.021, 0.7705, 0.5679], ["O", 0.8782, 0.736, 0.4639], ["Mg", 0.6341, 0.8332, 0.7239], ["Mg", 0.5992, 0.8619, 0.364], ["O", 0.6686, 0.6477, 0.2232], ["O", 0.5768, 0.4505, 0.6122], ["Mg", 0.5188, 0.6166, 0.4633], ["Mg", 0.2073, 0.6296, 0.5101], ["Mg", 0.2959, 0.6361, 0.2835], ["Mg", 0.9695, 0.5609, 0.308], ["O", 0.7773, 0.641, 0.6819], ["Mg", 0.6683, 0.0804, 0.7964], ["Mg", 0.3672, 0.7086, 0.6515], ["O", 0.5591, 0.3207, 0.2015], ["Mg", 0.8959, 0.0737, 0.4286], ["O", 0.105, 0.308, 0.8645], ["O", 0.1677, 0.9712, 0.5725], ["O", 0.6929, 0.1644, 0.2354], ["O", 0.7477, 0.289, 0.8997], ["N", 0.2021, 0.4052, 0.7567], ["Mg", 0.1206, 0.9686, 0.7582], ["O", 0.9935, 0.0647, 0.7518], ["O", 0.3846, 0.8882, 0.6297], ["Mg", 0.6507, 0.2205, 0.4963], ["Mg", 0.4862, 0.4145, 0.5458], ["Mg", 0.0159, 0.3395, 0.3502], ["Mg", 0.8822, 0.5417, 0.6731], ["Mg", 0.2509, 0.4161, 0.5163], ["Mg", 0.5812, 0.7261, 0.8289], ["Mg", 0.7795, 0.7346, 0.3939], ["O", 0.8673, 0.5516, 0.2426], ["O", 0.2591, 0.0838, 0.4498], ["Mg", 0.7055, 0.346, 0.2529], ["O", 0.56, 0.7117, 0.6392], ["Mg", 0.6007, 0.3038, 0.7276], ["O", 0.2336, 0.8719, 0.7829], ["Mg", 0.8373, 0.1255, 0.5374], ["O", 0.8715, 0.8338, 0.5831], ["Mg", 0.0132, 0.657, 0.4544], ["O", 0.1681, 0.7088, 0.3061], ["Mg", 0.3779, 0.2765, 0.6363], ["Mg", 0.5662, 0.7244, 0.2598], ["Mg", 0.4464, 0.299, 0.4386], ["O", 0.4193, 0.8666, 0.3727], ["O", 0.0309, 0.5269, 0.837], ["Mg", 0.2782, 0.9963, 0.6343], ["Mg", 0.2323, 0.3474, 0.2951], ["O", 0.3816, 0.6611, 0.8271], ["O", 0.3806, 0.6318, 0.5178], ["Mg", 0.0552, 0.6969, 0.7943], ["O", 0.7576, 0.3338, 0.6769], ["Mg", 0.3873, 0.5876, 0.7564], ["Mg", 0.0668, 0.8478, 0.3433], ["O", 0.1471, 0.5513, 0.4379], ["Mg", 0.6465, 0.3166, 0.6132], ["Mg", 0.751, 0.6354, 0.6047], ["O", 0.6967, 0.9115, 0.7979], ["O", 0.6571, 0.7309, 0.3271], ["O", 0.4544, 0.3571, 0.7047], ["Mg", 0.5707, 0.5506, 0.6804], ["O", 0.3538, 0.0063, 0.2325], ["Mg", 0.9246, 0.0119, 0.3172], ["O", 0.5506, 0.224, 0.3907], ["O", 0.8565, 0.24, 0.802], ["O", 0.6412, 0.6219, 0.872], ["N", 0.2626, 0.0344, 0.3335], ["Mg", 0.2244, 0.6942, 0.382], ["Mg", 0.3815, 0.8284, 0.8006], ["Mg", 0.1232, 0.3505, 0.6044], ["Mg", 0.1822, 0.1365, 0.384], ["O", 0.7632, 0.043, 0.3444], ["Mg", 0.0243, 0.0901, 0.6794], ["H", 0.2401, 0.2485, 0.2079], ["H", 0.9145, 0.5801, 0.2097], ["H", 0.7097, 0.6662, 0.1892], ["H", 0.4854, 0.2228, 0.2057], ["H", 0.7624, 0.3768, 0.9138], ["H", 0.4493, 0.309, 0.9193], ["H", 0.7285, 0.6641, 0.8908], ["H", 0.9726, 0.0667, 0.8927]]}, "definitions": "The barrier for holes is the channel's valence edge less the insulator's, and that for electrons is the insulator's conduction edge less the channel's. By our own rule, the glass's valence edge passes over one filled level for every 20 anions, which in oxides usually puts it 0.2 to 0.7 eV under the highest, and with nitrogen can put it further. Its conduction edge passes over up to as many empty levels that are spread over fewer than ten atoms.", "run_times": ["r²SCAN and HSE06 on the channel in our DFT code, 2 runs (3 to 12 atoms): 22 to 28 s each on 16 vCPUs (AMD EPYC, Intel Xeon).", "melt, quench and vibrations of the glass with PET-MAD, 6 runs (133 atoms): 2,557 to 3,021 s each on 4 vCPUs (AMD EPYC).", "r²SCAN relaxation of the glass in our DFT code, 6 runs (133 atoms): 213 to 528 s each on 16 vCPUs (AMD EPYC).", "levels of the glass in our DFT code, once with HSE06 and twice with dielectric-dependent PBE0, 6 runs (133 atoms): 305 to 602 s each on 16 vCPUs (AMD EPYC).", "melt and quench of the film with PET-MAD, 16 runs (160 atoms): 2,472 to 3,070 s each on 4 vCPUs (AMD EPYC).", "relaxation of the sheet on the film with PET-MAD and D3, 16 runs (196 atoms): 416 to 879 s each on 4 vCPUs (AMD EPYC).", "r²SCAN+rVV10 relaxation of the stack in our DFT code, 16 runs (196 atoms): 78 to 167 s each on 16 vCPUs (AMD EPYC, Intel Xeon)."]}